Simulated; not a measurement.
{"formula": "BaPt4Sn12", "space_group": "Im-3", "property": "orbital make-up of the electronic states", "method": {"name": "r²SCAN, with Löwdin's projections of the states", "program": "our DFT code", "known_error": "In our tests on 61 crystals, our DFT code and VASP agreed within 0.05 eV on a centre and 1 point on a share nine times in ten, but another choice of orbitals often changes a share by 10 to 60% of itself, and typically moves a centre by 0.1 eV, or by 0.3 for an early metal's d and 0.7 for a metal's p."}, "notes": ["Our DFT code projects the states on free atoms' orbitals, made orthogonal by Löwdin's method, and our own script averages over energy, so counts and shares are approximate.", "A shell's centre is the mean energy of the middle 80% of its filled states, over all its element's atoms, and its marks are the means around their 10% and 90% points. Its count includes its share of the bonds, so a formally empty shell has one too.", "Energies are from the Fermi level, and states are counted down to −12 eV, or −17 for Ba 5p, Sn 5s and Sn 5p. A shell may have gaps between its marks, so its centre is a mean and needn't be a level. Weight in a distant band can pull a mark far out, and the centre too.", "Densities of states are of both spins, and are converged to about 5%, except beside narrow peaks and in dips. Those at the Fermi level are averaged over about 0.1 eV, so beside a steep edge they take in its tail.", "The rest of the states lies in shells that aren't named, such as most elements' outer s, or in no orbital, as between the atoms. Most metals' empty p shells aren't projected on, so their neighbours' counts and shares take in part of that weight.", "The empty d shell of Ba is projected on for the shares, and not for the counts.", "The d shell of Ba is wide enough to take in part of the neighbours' states, so its weight at the Fermi level can be too high.", "These states are calculated without spin–orbit coupling, which would split Ba 5p, Pt 5d and Sn 5p."], "values": {"filled_shells": {"Ba 5p": {"electrons_per_atom": 6.0, "centre_eV": -13.74, "lower_mark_eV": -13.8, "upper_mark_eV": -13.2}, "Pt 5d": {"electrons_per_atom": 9.0, "centre_eV": -3.55, "lower_mark_eV": -5.2, "upper_mark_eV": -2.1}, "Sn 5s": {"electrons_per_atom": 1.5, "centre_eV": -7.01, "lower_mark_eV": -9.6, "upper_mark_eV": -2.3}, "Sn 5p": {"electrons_per_atom": 2.6, "centre_eV": -2.81, "lower_mark_eV": -7.3, "upper_mark_eV": -0.5}}, "states_at_the_fermi_level_per_eV_per_atom": 0.44, "mean_states_per_eV_per_atom_in_ranges_from_the_fermi_level": {"−1.5 to 0 eV": 0.59, "−0.3 to 0 eV": 0.45, "0 to 0.3 eV": 0.49, "0 to 1.5 eV": 0.24}, "shares_at_the_fermi_level_percent": {"Sn 5p": 77, "Pt 5d": 7, "Sn 5s": 6, "Ba 5d": 4, "the rest": 5}, "states_at_the_fermi_level_per_eV_per_atom_of_its_element": {"Ba 5d": 0.33, "Pt 5d": 0.13, "Sn 5s": 0.039, "Sn 5p": 0.48}}, "structure": {"cell": {"a": 9.509}, "sites": [["Ba", "2a", 0, 0, 0], ["Pt", "8c", 0.25, 0.25, 0.25], ["Sn", "24g", 0, 0.1598, 0.3466]], "relaxed_in": "r²SCAN", "starting_structure": "a calculated one from the Alexandria database"}, "ground_state": {"method": "r²SCAN", "program": "our DFT code", "energy_above_hull_meV_per_atom": 0, "magnetic_order": "none"}, "notes_on_the_results": {"notes": ["Within 1.5 eV of the Fermi level the density of states, per eV and atom and averaged over about 0.1 eV, is highest (0.78) at −0.80 eV. It stays above half of that from −2.18 to +0.42 eV, which reaches beyond those 1.5 eV. Within 1.5 eV of the Fermi level it is lowest (0.008) at +1.30 eV."]}, "run_times": {"this_property": ["Our DFT code, r²SCAN single point with density of states, 2 runs (17 atoms, 6×6×6 k-mesh, 10×10×10 k-mesh for the density of states): 22 to 32 s each on 16 vCPUs (AMD EPYC).", "Of these, the runs added for the analysis of the shells (methods run: r²SCAN) used 8.5 vCPU-minutes.", "Of these, the runs added for the analysis of the Fermi level (methods run: r²SCAN) used 5.9 vCPU-minutes.", "A calculation may also rest on runs that weren't added for it."]}}